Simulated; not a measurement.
{"material": "amorphous SiO₂/largely crystalline HfO₂ with an oxide layer of 75% Ti and 25% Eu", "family": "dipole layers between amorphous silica and largely crystalline hafnia", "design": {"dopant": "Eu", "codopant": "Ti", "share": 75}, "added_cations_1e14_per_cm2": {"Eu": 1.81, "Ti": 5.44}, "method": "Learned potentials made this structure. NEP89 quenched the two films, and PET-MAD relaxed them, and then, with every mass set to 25 u, melted the middle of the stack at 5000 K, held it at 3200 K for 4.5 ps, cooled it to 1400 K in 9 ps and then to 100 K, and relaxed it. r²SCAN in VASP at 420 eV (PAW, Γ point, dipole correction) then relaxed it for up to 12 steps, towards 0.12 eV/Å. Atoms tagged 0 stayed where the potentials put them, and those tagged 2 moved as one body. A threshold shift is the vacuum step of a blank, which is the same stack with a layer of HfO₂, less this stack's. The learned potential is poor for open 4f shells, so it melted Y in place of Eu, and only the DFT relaxation tells the two apart. There Eu is trivalent, with its 4f electrons held in the core, so their levels are left out of the gap. Our DFT code has no PAW file of Eu, Gd or Yb with 4f in the core, so VASP calculated these cells. The undoped ones are our DFT code's.", "check_against_measurements": "This method missed its check: for six elements, differences between mean shifts were 0.32 V off, where 0.25 was allowed and predicting no change gives 0.44. That supports a large change's direction, and not its size. The other quantities are unchecked. No measured shift was compared for Eu. Measured with Ti alone, in other stacks: about +0.25 V for 1 nm of its oxide (Maeng et al., Applied Physics Letters 96, 082905, 2010).", "limits": "There is no silicon channel, gate metal or fixed charge, and the layer was put at the interface by hand. The potentials have no explicit long-range electrostatics. PET-MAD's energies favour large dipoles more than r²SCAN's do, so it probably exaggerates differences between layers. The slab's free faces can set its gap. The melt's height is fixed by an assumed volume for each oxide, which the added thickness mostly repeats.", "note": "This is one small glass. Its step scatters from glass to glass by 0.6 to 1.2 V, depending on the layer, so only the mean of many is a prediction. A state's shares are of its weight inside VASP's PAW spheres, and another division would give other shares.", "zero_of_the_shifts": "The blank only adds HfO₂ to HfO₂, which should shift nothing, yet its vacuum step lies 0.26 ± 0.05 V from that of the stack with no layer, for an unknown cause. So the zero of these shifts is unsure by about that much, and those from the blank were mostly more negative than the measured ones. This layer's mean shift is negative from the blank and positive from the stack with no layer, so the calculation doesn't show which way it moves a threshold.", "threshold_shift_of_all_cells_V": {"mean": -0.197, "standard_error": 0.057, "cells": 125, "mean_from_the_stack_with_no_layer": 0.061}, "r2SCAN": {"vacuum_step_hafnia_less_silica_eV": -1.088, "slab_gap_eV": 3.034, "highest_filled_state_shares": {"O": 0.91, "Si": 0.0, "Hf": 0.09, "Ti": 0.0, "Eu": 0.0}, "lowest_empty_state_shares": {"O": 0.06, "Si": 0.0, "Hf": 0.03, "Ti": 0.9, "Eu": 0.01}, "threshold_shift_V": -0.52, "largest_force_left_eV_per_angstrom": 0.096, "dopants": {"Eu": {"effective_coordination_number": 5.36, "oxygen_bond_angstrom": 2.314, "share_of_its_oxygens_on_Si": 0.33, "share_of_its_oxygens_on_Hf": 0.42}, "Ti": {"effective_coordination_number": 4.52, "oxygen_bond_angstrom": 1.887, "share_of_its_oxygens_on_Si": 0.29, "share_of_its_oxygens_on_Hf": 0.54}}, "Si_O_Si_bridges": 43, "oxygens_on_one_Si": 10, "O_O_bonds": 0}, "structure_from_the_learned_potentials": {"cell_angstrom": [10.5, 10.5, 29.0], "elements": "O O O Si O Si O Si O O O Si Si O Si O Si O O Si O O O Si Si O O O Si Si O Si O Si O Si O Si O Si O O Si O Si O O O O Si O O O O O O O O O O Si O Si O Si O O O O O Si O Hf Hf O Hf O O O O O O Hf O Hf Hf O Hf O Hf O O O O O Hf Hf Hf O O Hf O Hf O O O O Hf Hf O O O Hf O O O Hf O O Hf O O O Hf O O O O O O Hf O Hf O O O Hf O O Hf O O Hf O O Ti Eu Ti O Ti O Eu O O O O O Ti O O O O O Ti O Ti O", "tags": "11101001101000111110100100000011100101010110010010110101001111001000111022211212212212111122111211121212112121212212112221222121211121221212122111111111111111111111111", "positions_angstrom": [[2.708, 5.821, 10.016], [2.527, 0.732, 12.482], [4.627, 0.38, 9.879], [3.048, 6.274, 8.505], [5.881, 6.308, 10.316], [3.704, 4.766, 6.04], [3.866, 1.414, 7.551], [5.274, 9.755, 10.847], [1.095, 9.108, 12.189], [5.513, 8.206, 5.426], [5.262, 6.793, 13.142], [8.765, 9.824, 6.358], [5.03, 0.634, 8.367], [2.208, 0.648, 5.602], [2.472, 9.88, 11.64], [6.421, 10.452, 11.735], [5.652, 7.369, 9.092], [9.089, 10.305, 12.329], [8.537, 1.534, 9.851], [8.962, 6.721, 6.549], [3.623, 10.13, 15.041], [8.94, 5.704, 7.829], [10.147, 10.12, 5.514], [1.059, 4.684, 13.713], [7.987, 1.631, 8.345], [7.657, 6.452, 5.579], [0.04, 3.918, 8.986], [5.44, 9.821, 7.476], [5.764, 9.775, 5.869], [8.961, 4.293, 8.626], [4.006, 9.199, 11.726], [7.68, 0.613, 12.519], [0.864, 1.441, 9.215], [3.611, 1.467, 5.95], [2.461, 5.691, 5.437], [5.292, 7.464, 14.645], [8.666, 0.412, 7.548], [8.721, 2.744, 10.925], [1.766, 6.825, 7.684], [0.927, 10.311, 9.174], [6.324, 6.992, 7.623], [8.249, 4.112, 10.109], [2.919, 4.706, 11.178], [6.371, 1.542, 8.418], [6.106, 6.777, 6.017], [7.873, 2.212, 12.192], [8.414, 3.063, 7.696], [5.112, 5.533, 5.614], [2.231, 9.904, 10.026], [1.471, 6.856, 6.075], [6.077, 8.731, 9.873], [10.194, 9.583, 10.006], [4.819, 0.511, 5.274], [2.044, 5.068, 12.472], [8.879, 8.308, 6.954], [4.497, 4.699, 11.683], [3.632, 4.993, 7.661], [3.628, 3.132, 5.628], [9.318, 7.762, 11.967], [10.309, 2.804, 11.272], [10.057, 9.172, 11.597], [8.505, 6.869, 14.763], [1.202, 9.896, 6.02], [1.726, 8.403, 5.541], [5.71, 5.812, 11.881], [1.096, 9.805, 7.625], [4.09, 7.516, 8.704], [7.354, 10.024, 5.541], [7.235, 5.475, 12.394], [2.296, 3.346, 10.486], [0.822, 2.874, 9.979], [10.402, 6.494, 5.808], [4.085, 9.394, 23.292], [9.342, 9.389, 23.304], [5.232, 0.641, 23.726], [3.148, 9.397, 19.687], [7.197, 2.104, 18.01], [0.306, 2.389, 21.908], [4.491, 2.251, 17.714], [5.558, 5.893, 21.907], [5.228, 4.144, 23.722], [4.207, 0.677, 19.736], [4.081, 5.89, 23.292], [8.088, 2.389, 21.721], [5.689, 0.629, 18.339], [1.423, 0.641, 22.19], [7.107, 4.106, 20.138], [0.378, 7.652, 18.282], [1.134, 3.163, 14.156], [8.195, 5.904, 19.622], [0.309, 9.391, 21.909], [8.083, 5.892, 21.721], [1.667, 0.688, 20.019], [9.681, 2.276, 18.024], [1.619, 4.15, 19.989], [1.418, 7.64, 22.186], [7.891, 5.663, 16.327], [3.123, 2.537, 19.521], [6.905, 7.652, 20.017], [2.792, 0.646, 23.665], [0.491, 0.628, 18.32], [10.485, 7.635, 23.72], [3.023, 5.853, 19.544], [5.228, 7.641, 23.723], [4.279, 7.682, 19.878], [4.269, 9.384, 17.791], [8.046, 0.641, 23.683], [5.571, 7.57, 18.294], [4.083, 2.39, 23.294], [1.668, 2.46, 18.044], [2.831, 5.887, 21.703], [7.161, 0.556, 14.04], [1.419, 4.139, 22.187], [2.837, 9.402, 21.704], [9.372, 4.127, 16.44], [5.563, 9.394, 21.913], [8.301, 2.444, 19.679], [3.758, 7.473, 15.224], [2.788, 4.142, 23.661], [9.34, 2.386, 23.304], [0.303, 5.888, 21.904], [9.474, 7.668, 19.833], [8.043, 7.642, 23.678], [6.673, 4.142, 22.203], [10.485, 4.138, 23.722], [6.914, 0.599, 20.029], [2.836, 2.389, 21.704], [9.664, 9.355, 17.785], [2.789, 7.643, 23.655], [9.474, 0.557, 19.765], [8.35, 9.357, 19.573], [6.846, 5.944, 18.099], [9.337, 5.887, 23.303], [1.464, 0.26, 16.275], [8.042, 4.14, 23.677], [8.092, 9.399, 21.722], [0.37, 4.055, 18.156], [10.489, 0.638, 23.724], [1.658, 7.557, 19.974], [6.678, 0.642, 22.207], [6.941, 9.278, 17.973], [5.562, 2.391, 21.914], [6.673, 7.642, 22.204], [9.496, 4.255, 19.561], [3.925, 6.49, 17.761], [8.757, 6.35, 13.019], [7.916, 9.664, 15.858], [5.325, 0.319, 14.716], [8.932, 1.052, 15.84], [2.752, 6.204, 16.17], [9.333, 6.329, 17.709], [2.266, 1.438, 14.45], [1.528, 5.588, 14.994], [1.576, 7.839, 16.446], [3.831, 4.541, 16.014], [6.09, 0.507, 16.289], [5.964, 8.949, 14.564], [2.635, 9.354, 16.462], [6.153, 6.824, 15.894], [6.83, 3.806, 15.985], [1.53, 5.749, 17.92], [10.054, 5.149, 13.23], [4.5, 2.096, 14.768], [4.971, 3.243, 16.184], [1.718, 9.398, 18.292], [8.364, 2.537, 16.56], [4.131, 4.219, 19.604]]}, "structure_after_r2SCAN": {"cell_angstrom": [10.5, 10.5, 29.0], "elements": "O O O Si O Si O Si O O O Si Si O Si O Si O O Si O O O Si Si O O O Si Si O Si O Si O Si O Si O Si O O Si O Si O O O O Si O O O O O O O O O O Si O Si O Si O O O O O Si O Hf Hf O Hf O O O O O O Hf O Hf Hf O Hf O Hf O O O O O Hf Hf Hf O O Hf O Hf O O O O Hf Hf O O O Hf O O O Hf O O Hf O O O Hf O O O O O O Hf O Hf O O O Hf O O Hf O O Hf O O Ti Eu Ti O Ti O Eu O O O O O Ti O O O O O Ti O Ti O", "tags": "11101001101000111110100100000011100101010110010010110101001111001000111022211212212212111122111211121212112121212212112221222121211121221212122111111111111111111111111", "positions_angstrom": [[2.706, 5.789, 10.006], [2.444, 0.763, 12.378], [4.595, 0.346, 9.858], [3.048, 6.274, 8.505], [5.857, 6.212, 10.219], [3.704, 4.766, 6.04], [3.866, 1.414, 7.551], [5.241, 9.746, 10.845], [1.049, 9.084, 12.148], [5.513, 8.206, 5.426], [5.091, 6.625, 12.96], [8.765, 9.824, 6.358], [5.03, 0.634, 8.367], [2.208, 0.648, 5.602], [2.427, 9.872, 11.611], [6.372, 10.513, 11.697], [5.65, 7.353, 9.081], [9.056, 10.269, 12.243], [8.527, 1.538, 9.853], [8.962, 6.721, 6.549], [3.556, 10.029, 14.809], [8.94, 5.704, 7.829], [10.147, 10.12, 5.514], [0.921, 4.538, 13.512], [7.987, 1.631, 8.345], [7.657, 6.452, 5.579], [0.04, 3.918, 8.986], [5.44, 9.821, 7.476], [5.764, 9.775, 5.869], [8.961, 4.293, 8.626], [3.97, 9.21, 11.733], [7.679, 0.616, 12.46], [0.814, 1.41, 9.143], [3.611, 1.467, 5.95], [2.461, 5.691, 5.437], [5.165, 7.382, 14.407], [8.666, 0.412, 7.548], [8.75, 2.746, 10.922], [1.766, 6.825, 7.684], [0.91, 10.292, 9.15], [6.324, 6.992, 7.623], [8.268, 4.116, 10.117], [2.927, 4.577, 11.065], [6.371, 1.542, 8.418], [6.106, 6.777, 6.017], [7.901, 2.22, 12.187], [8.414, 3.063, 7.696], [5.112, 5.533, 5.614], [2.209, 9.873, 10.0], [1.471, 6.856, 6.075], [6.06, 8.683, 9.927], [10.167, 9.556, 9.939], [4.819, 0.511, 5.274], [2.043, 4.833, 12.373], [8.879, 8.308, 6.954], [4.507, 4.504, 11.527], [3.632, 4.993, 7.661], [3.628, 3.132, 5.628], [9.266, 7.733, 11.809], [10.344, 2.759, 11.231], [10.027, 9.147, 11.519], [8.471, 6.823, 14.579], [1.202, 9.896, 6.02], [1.726, 8.403, 5.541], [5.654, 5.666, 11.753], [1.096, 9.805, 7.625], [4.09, 7.516, 8.704], [7.354, 10.024, 5.541], [7.165, 5.384, 12.315], [2.33, 3.255, 10.315], [0.823, 2.828, 9.912], [10.402, 6.494, 5.808], [3.921, 9.233, 22.932], [9.178, 9.228, 22.944], [5.068, 0.48, 23.366], [3.005, 9.213, 19.349], [7.044, 1.946, 17.644], [0.142, 2.228, 21.548], [4.337, 2.076, 17.37], [5.394, 5.732, 21.547], [5.064, 3.983, 23.361], [4.019, 0.507, 19.374], [3.917, 5.729, 22.931], [7.924, 2.228, 21.361], [5.532, 0.475, 18.021], [1.259, 0.48, 21.83], [6.94, 3.945, 19.779], [0.262, 7.485, 17.976], [0.827, 3.04, 14.006], [8.09, 5.728, 19.308], [0.145, 9.23, 21.549], [7.919, 5.732, 21.36], [1.471, 0.592, 19.64], [9.536, 2.186, 17.761], [1.445, 3.981, 19.64], [1.254, 7.479, 21.826], [7.81, 5.496, 16.031], [2.912, 2.346, 19.153], [6.752, 7.461, 19.695], [2.628, 0.485, 23.305], [0.31, 0.481, 17.923], [10.321, 7.474, 23.359], [2.909, 5.669, 19.221], [5.064, 7.48, 23.363], [4.13, 7.514, 19.546], [4.143, 9.186, 17.49], [7.882, 0.48, 23.323], [5.468, 7.399, 17.989], [3.918, 2.229, 22.934], [1.498, 2.336, 17.63], [2.667, 5.726, 21.342], [7.191, 0.509, 13.981], [1.255, 3.978, 21.827], [2.673, 9.241, 21.344], [9.242, 3.943, 16.089], [5.399, 9.233, 21.552], [8.125, 2.301, 19.335], [3.645, 7.412, 15.026], [2.624, 3.981, 23.3], [9.176, 2.226, 22.944], [0.139, 5.727, 21.544], [9.324, 7.492, 19.502], [7.879, 7.481, 23.317], [6.509, 3.981, 21.843], [10.321, 3.977, 23.362], [6.746, 0.459, 19.692], [2.671, 2.228, 21.343], [9.533, 9.109, 17.461], [2.625, 7.482, 23.295], [9.291, 0.377, 19.354], [8.211, 9.178, 19.252], [6.793, 5.805, 17.758], [9.173, 5.726, 22.943], [1.35, 0.07, 15.998], [7.878, 3.979, 23.317], [7.928, 9.238, 21.361], [0.194, 3.946, 17.841], [10.325, 0.477, 23.364], [1.518, 7.383, 19.638], [6.513, 0.481, 21.846], [6.805, 9.095, 17.709], [5.398, 2.23, 21.553], [6.508, 7.481, 21.844], [9.341, 4.094, 19.279], [3.87, 6.266, 17.463], [8.697, 6.306, 12.824], [7.846, 9.363, 15.599], [5.245, 0.174, 14.418], [8.992, 0.773, 15.753], [2.633, 6.033, 15.935], [9.319, 6.041, 17.429], [2.199, 1.465, 14.395], [1.365, 5.458, 14.776], [1.441, 7.663, 16.166], [3.688, 4.374, 15.668], [5.947, 0.239, 16.032], [5.879, 8.828, 14.152], [2.546, 9.154, 16.17], [6.084, 6.797, 15.646], [6.731, 3.714, 15.67], [1.472, 5.574, 17.603], [9.988, 5.09, 12.927], [4.52, 1.984, 14.495], [4.91, 3.13, 15.908], [1.565, 9.242, 17.989], [8.285, 2.319, 16.231], [3.947, 4.013, 19.266]]}, "run_times": ["melt and quench of 2 cells with the learned potential PET-MAD, 64 runs (167 atoms): 2,162 to 5,588 s each on 4 vCPUs (AMD EPYC, Intel Xeon).", "r²SCAN relaxation in VASP, 128 runs (167 atoms): 905 to 18,581 s each on 16 vCPUs (AMD EPYC, Intel Xeon).", "HSE06 single point in VASP, 4 runs (167 atoms): 1,545 to 2,309 s each on 16 vCPUs (AMD EPYC)."]}